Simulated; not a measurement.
{"formula": "Cu2CdSiS4", "space_group": "Pmn2_1", "property": "point defect", "of": {"defect": "F on S's site", "site": ["S", "4b", 0.2238, 0.8405, 0.8653]}, "method": {"name": "HSE06 supercell at one k-point, with the atoms held where r²SCAN left them after a search in PBEsol, and corrected for its size", "program": "VASP 6.6.1, with our DFT code for the band gap and the permittivities, and pydefect 0.10.1 for the correction", "known_error": "Twenty donors' levels were 0.13 eV from measured ones on average, but the eight deeper than 0.1 eV were 0.3 off and the worst 1.2."}, "notes": ["Only the nearest neighbours are listed, so longer bonds may be left out.", "The remaining notes are on the crystal's structure and ground state.", "r²SCAN puts Cu's and Ag's filled d levels too high, so such a compound's gap is typically 0.6 to 1.1 eV too narrow, and can close."], "caution": "Some of these results are doubtful; see the notes after them.", "values": {"host_band_gap_eV": 2.33, "stable_charges": [1, -1], "further_charges_may_be_stable": true, "transition_levels": [{"charges": "+1/-1", "above_valence_band_eV": 1.95, "below_conduction_band_eV": 0.38}]}, "structure": {"cell": {"a": 7.611, "b": 6.44, "c": 6.239}, "sites": [["Cu", "4b", 0.2484, 0.1752, 0], ["Cd", "2a", 0, 0.3468, 0.4969], ["Si", "2a", 0, 0.6809, 0.9934], ["S", "2a", 0, 0.359, 0.9042], ["S", "2a", 0, 0.7086, 0.3361], ["S", "4b", 0.2238, 0.8405, 0.8653]], "relaxed_in": "r²SCAN", "starting_structure": "a calculated one from the Materials Project"}, "ground_state": {"method": "r²SCAN", "program": "our DFT code", "energy_above_hull_meV_per_atom": 0, "magnetic_order": "none"}, "notes_on_the_results": {"notes": ["Charges from +1 to −1 were calculated, in a supercell of 64 atoms whose images lie 11.8 Å apart. There, at one mean-value k-point, away from Γ, VASP relaxed eleven defect structures with PBEsol, and then, with r²SCAN, the best at each charge that the defect held. A relaxation stops, often at its first step in the second functional, once it is predicted to gain under 4 meV more in the first or 8 meV in the second, and that gain is counted. One that runs out of steps may have up to 50 meV left. The size correction (after Kumagai and Oba) uses a static permittivity of 8.5 to 9.7 by axis. Of three sites it is on the one that is lowest at a charge of +1, by 0.06 and 0.22 eV in PBEsol. Its other charges were started only there, and on another site its levels may differ.", "VASP then ran HSE06 on four of the defect's structures and on the perfect cell, with the atoms held. Those are the states that were stable in r²SCAN or might become so, and the hybrid hasn't tested any other charge. The valence-band top is the perfect cell's highest level, moved by r²SCAN's step from its k-point to the true top, and the gap of 2.3 eV is HSE06's by our DFT code.", "As the Fermi level rises through the gap, the defect's charge goes from +1 to −1. (+1/−1) lies 1.95 eV above the valence-band top and 0.38 eV below the conduction-band bottom. It takes more than one electron at once, but there the charge 0 lies 0.06 eV higher, so near that a negative U isn't shown.", "Counting from the valence-band top, the study from r²SCAN's energies, in the same gap, has (+1/0) at 1.76 eV; (0/−1) unsettled at 2.00 eV. That study's energy at a charge of 0 isn't plain r²SCAN's, whose self-interaction tends to spread a carrier. The trapped electron's energy is taken from its orbital, as calculated in the same structure without that carrier. Not all of that study's levels are settled.", "At a charge of +1, it has 1 Si at 1.62 Å, where S had 1 Si at 2.14 Å, 2 Cu at 2.29 to 2.32 Å and 1 Cd at 2.56 Å, and lies 0.6 Å off the site. At a charge of −1, it has 1 Si at 1.72 Å, where S had 1 Si at 2.14 Å, 2 Cu at 2.29 to 2.32 Å and 1 Cd at 2.56 Å, and lies 1.0 Å off the site, and one Cd atom has moved 0.7 Å towards the defect's site.", "With self-interaction taken out, the study in r²SCAN traps an electron 0.57 eV from the conduction-band bottom, at a charge of 0. Methods can differ by half an eV or more on such a carrier, even on one structure."]}, "run_times": {"this_property": ["Our DFT code, r²SCAN single point (16 atoms, 36 k-points): 34 s on 4 vCPUs (Intel Xeon).", "Our DFT code, HSE06 single point with band energies (16 atoms, 54 k-points, bands at 1 k-point): 2.4 min on 16 vCPUs (Intel Xeon).", "Our DFT code, r²SCAN single point with band energies (16 atoms, 64 k-points, bands at 4 k-points): 17 s on 4 vCPUs (AMD EPYC).", "Our DFT code, r²SCAN DFPT Γ-point phonons, permittivity and Born charges with their ground state (16 atoms, 72 k-points, 72-point k-mesh for the density and further k-points of its own for the field's response): 86 s on 16 vCPUs (AMD EPYC).", "pydefect, finite-size charge corrections, 15 runs: 2 to 3 s each on 4 vCPUs (AMD EPYC), summing to 40 s.", "Its runs, timed or not, include those on the perfect crystal, and the semilocal search for the defect's structures."]}}